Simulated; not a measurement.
{"formula": "Ga2Te3", "space_group": "P2_1/c", "property": "electric field gradients and quadrupole couplings", "method": {"name": "r²SCAN+rVV10", "program": "dft", "known_error": "In our tests on 74 crystals, 83 quadrupole couplings of various elements lay typically 10% from the measured ones, and within 25% four times in five, though small ones can be far off."}, "notes": ["The gradients are for atoms at rest. Vzz is the tensor's principal value of largest size. A coupling is the size of eQVzz/h, for the isotope's tabulated quadrupole moment Q (Stone, IAEA, INDC(NDS)-0833, 2021). A site's number counts its element's sites in the structure's order.", "Spin–orbit coupling is left out, which can move the gradients at and beside Te. In our tests it moved some heavy elements' by next to nothing, and Bi's in Bi₂Se₃ by over half.", "The remaining notes are on the crystal's structure and ground state.", "Without spin–orbit coupling, a narrow gap in r²SCAN+rVV10 of a compound of Sb, Te, Hg or Tl can be too wide as well as too narrow.", "With spin–orbit coupling a gap in r²SCAN+rVV10 is usually too narrow, so it needn't be nearer the real one than the gap without."], "caution": "Some of these results are doubtful; see the notes after them.", "values": {"sites": {"Ga1": {"Vzz_1e21_V_per_m2": -3.18, "asymmetry": 0.84, "Vzz_axis": "towards a neighbouring Te", "isotope": "69Ga", "quadrupole_coupling_size_MHz": 13.2, "highest_NQR_line_MHz": 7.32}, "Ga2": {"Vzz_1e21_V_per_m2": -4.29, "asymmetry": 0.04, "Vzz_axis": "along c (towards a neighbouring Te)", "isotope": "69Ga", "quadrupole_coupling_size_MHz": 17.7, "highest_NQR_line_MHz": 8.87}, "Ga3": {"Vzz_1e21_V_per_m2": -4.36, "asymmetry": 0.21, "Vzz_axis": "towards a neighbouring Te", "isotope": "69Ga", "quadrupole_coupling_size_MHz": 18.0, "highest_NQR_line_MHz": 9.08}, "Ga4": {"Vzz_1e21_V_per_m2": 3.34, "asymmetry": 0.97, "isotope": "69Ga", "quadrupole_coupling_size_MHz": 13.8, "highest_NQR_line_MHz": 7.93}, "Te1": {"Vzz_1e21_V_per_m2": -11.7, "asymmetry": 0.88}, "Te2": {"Vzz_1e21_V_per_m2": -45.6, "asymmetry": 0.4}, "Te3": {"Vzz_1e21_V_per_m2": -16.8, "asymmetry": 0.16}, "Te4": {"Vzz_1e21_V_per_m2": -17.5, "asymmetry": 0.04}, "Te5": {"Vzz_1e21_V_per_m2": -46.3, "asymmetry": 0.43}, "Te6": {"Vzz_1e21_V_per_m2": -11.2, "asymmetry": 0.95}}}, "structure": {"cell": {"a": 7.181, "b": 12.761, "c": 14.29, "beta": 89.54}, "sites": [["Ga", "4e", 0.0705, 0.0594, 0.3204], ["Ga", "4e", 0.0838, 0.7437, 0.3165], ["Ga", "4e", 0.4178, 0.0967, 0.6896], ["Ga", "4e", 0.4307, 0.0896, 0.1729], ["Te", "4e", 0.0732, 0.0635, 0.1317], ["Te", "4e", 0.0866, 0.7359, 0.1374], ["Te", "4e", 0.0942, 0.1013, 0.5978], ["Te", "4e", 0.4092, 0.7469, 0.9051], ["Te", "4e", 0.406, 0.0854, 0.8689], ["Te", "4e", 0.4281, 0.0843, 0.3615]], "relaxed_in": "r²SCAN+rVV10", "starting_structure": "a guess, made by putting other elements into another crystal's structure, and relaxing or resizing it with learned potentials"}, "ground_state": {"method": "r²SCAN+rVV10", "program": "dft", "energy_above_hull_meV_per_atom": 17, "magnetic_order": "none"}, "notes_on_the_results": {"notes": ["By Löwdin's projections, Ga2's p orbital along the axis of Vzz holds 0.66 electrons, and the two across it 0.61 each on average; Ga3's p orbital along the axis of Vzz holds 0.66 electrons, and the two across it 0.61 each on average; Ga4's p orbital along the axis of Vzz holds 0.59 electrons, and the two across it 0.64 each on average. These counts move charge from anions to cations, so they compare only between sites with like neighbours, and to about 0.03 electron. In our tests an imbalance of under 0.2 electron followed the gradient poorly.", "Where the asymmetry is near 1, Vzz's sign and axis say little.", "The remaining notes are on the crystal's structure and ground state.", "The crystal lies 17 meV per atom above another structure of this formula, one from the Materials Project in space group Cc.", "The ground state's band edges weren't searched for again with spin–orbit coupling, so its gap with that may be too wide."]}, "run_times": {"this_property": ["r²SCAN+rVV10 single point with electric field gradients (40 atoms, 45 k-points): 69 s on 16 vCPUs (AMD EPYC).", "r²SCAN+rVV10 single point (40 atoms, 45 k-points): 2.0 min on 16 vCPUs (AMD EPYC).", "Together these used 51 vCPU-minutes."]}}